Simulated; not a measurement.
{"formula": "Cs4BaP6O18", "space_group": "P31c", "property": "Bader charges", "method": {"name": "r²SCAN, with Bader's analysis of the density", "program": "our DFT code", "known_error": "In our tests on over 100 crystals, our DFT code's and VASP's mean charges of an element differed by 0.01 e in the median, and by about 0.3 e at most, in perchlorates, where our DFT code's match a calculation with all the electrons."}, "notes": ["Sites are numbered by element in the order of the structure's list, and are given only where an element's atoms differ by 0.05 e or more.", "A Bader charge is not an oxidation state: in a salt it's usually smaller, and in an alloy it also counts how the atoms share the space.", "Our own script averages the atoms' charges, and gives any maximum of the density on a bond between two like atoms of a non-metal or metalloid to those atoms.", "The remaining notes are on the crystal's structure and ground state.", "The gap in r²SCAN is typically 20 to 30% too narrow, by our tests."], "structure": {"cell": {"a": 11.588, "c": 9.12}, "sites": [["Cs", "2b", "1/3", "2/3", 0], ["Cs", "6c", 0.0075, 0.2368, 0.2396], ["Ba", "2b", "1/3", "2/3", 0.491], ["P", "6c", 0.0049, 0.5501, 0.7591], ["P", "6c", 0.0249, 0.7161, 0.5067], ["O", "6c", 0.0191, 0.6769, 0.1707], ["O", "6c", 0.0438, 0.8363, 0.9762], ["O", "6c", 0.0469, 0.6233, 0.9169], ["O", "6c", 0.1242, 0.5474, 0.7038], ["O", "6c", 0.1253, 0.5494, 0.2696], ["O", "6c", 0.1718, 0.7815, 0.4889]], "relaxed_in": "r²SCAN", "starting_structure": "a calculated one from the Materials Project"}, "values": {"mean_charges_e": {"Cs": 0.91, "Ba": 1.75, "P": 3.84, "O": -1.58}, "charges_of_unlike_sites_e": {"O1": -1.62, "O2": -1.56, "O3": -1.62, "O4": -1.56, "O5": -1.56, "O6": -1.56}, "mean_basin_volumes_Å3": {"Cs": 37.1, "Ba": 24.6, "P": 3.0, "O": 17.7}}, "ground_state": {"method": "r²SCAN", "program": "our DFT code", "energy_above_hull_meV_per_atom": 0, "magnetic_order": "none"}, "notes_on_the_results": {"notes": ["The basins leave out 4% of the cell, where the density is under 0.001 electrons per bohr³."]}, "run_times": {"this_property": ["Our DFT code, r²SCAN single point with Bader charges (58 atoms, 4×4×4 k-mesh): 65 s on 16 vCPUs (AMD EPYC)."]}}